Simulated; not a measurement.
{"formula": "HoCo6Ge6", "space_group": "P6/mmm", "property": "plasma frequency and Fermi velocity", "method": {"name": "r²SCAN", "program": "Our DFT code and BoltzTraP2 26.3.1", "known_error": "In our tests on 28 metals, its plasma frequencies missed the measured ones by 13% in the median and were mostly too high, most of all in the magnets Fe and FeSn, at 1.7 and 2.6 times the measured."}, "notes": ["BoltzTraP2 interpolated the bands from 228 irreducible k-points. The sums over the Fermi surface are at 300 K, without spin–orbit coupling, averaged over magnetic domains. The plasma frequency is Drude's, unscreened. All electrons are taken to have one mean free path λ, which isn't calculated. Correlations that make electrons heavier are left out.", "These are the figures of the magnetic order that is given, and can change much with that order.", "The remaining notes are on the crystal's structure and ground state.", "Ho is calculated as trivalent, with its 4f electrons held in the core, so their moment and levels are left out. Its PAW file is pslibrary's, regenerated with an added f projector that was set by agreement with VASP.", "r²SCAN puts the magnetic metals Cr, Fe and Co too low in energy beside many of their compounds, so one that has been made can seem unstable, most of all where that element is among its competing phases.", "r²SCAN can give a metal moments that are too large, or that the real one lacks, and can choose the wrong order."], "structure": {"cell": {"a": 5.061, "c": 7.773}, "sites": [["Ho", "1a", 0, 0, 0], ["Co", "6i", 0.5, 0, 0.2509], ["Ge", "2c", "1/3", "2/3", 0], ["Ge", "2d", "1/3", "2/3", 0.5], ["Ge", "2e", 0, 0, 0.3451]], "relaxed_in": "r²SCAN", "starting_structure": "a calculated one from the Materials Project"}, "values": {"plasma_frequency_eV": 2.19, "rms_fermi_velocity_1e5_m_per_s": 3.34, "resistivity_times_mean_free_path_1e-16_ohm_m2": 36.4, "lowest_plasma_frequency_eV": 1.71, "highest_plasma_frequency_eV": 2.93, "resistivity_times_mean_free_path_along_best_axis_1e-16_ohm_m2": 21.5, "resistivity_times_mean_free_path_along_worst_axis_1e-16_ohm_m2": 55.7}, "ground_state": {"method": "r²SCAN", "program": "our DFT code", "energy_above_hull_meV_per_atom": 73, "magnetic_order_without_4f_moments": "antiferromagnetic"}, "notes_on_the_results": {"notes": ["The plasma frequency is 1.71 eV in the ab plane and 2.93 along c, with a root mean square of 2.19. On their own k-mesh, these sums have 0.22 states per eV and atom at the Fermi level.", "The resistivity times λ is 55.7 × 10⁻¹⁶ Ω m² in the ab plane and 21.5 along c, with a harmonic mean of 36.4."]}, "run_times": {"this_property": ["Our DFT code, r²SCAN single point with band energies, 3 runs (13 atoms, 600 k-points, spin-polarised): from 70 s (bands at 93 k-points) to 92 s (bands at 228 k-points) on 16 vCPUs (AMD EPYC), summing to 4.2 min.", "BoltzTraP2, band interpolation and Boltzmann transport, 2 runs (13 atoms): 7 s (12 bands, 93 irreducible k-points) and 7 s (14 bands, 228 irreducible k-points) on 4 vCPUs (AMD EPYC).", "Together these used 68 vCPU-minutes."]}}